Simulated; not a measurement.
{"formula": "Ca2SnO4", "space_group": "Imma", "property": "band gap under pressure", "method": {"name": "r²SCAN, from cells of slightly less and more volume with the shape and atoms relaxed, at 0 K", "program": "dft", "known_error": "In our tests of r²SCAN on nine mostly stiff crystals without moments, the gap's dE/d ln V was on average 1.0 eV from the measured one and its dE/dP 7 meV per GPa, though a soft crystal's error per GPa can be many times that."}, "notes": ["The slopes leave out spin–orbit coupling, which can change them.", "The remaining notes are on the crystal's structure and ground state.", "The gap in r²SCAN is typically 20 to 30% too narrow, by our tests."], "values": {"gap_slope_with_pressure_meV_per_GPa": 32.1, "gap_slope_with_log_volume_eV": -3.66, "least_direct_gap_slope_with_log_volume_eV": -3.9, "hydrostatic_bulk_modulus_GPa": 114}, "measured": ["Measured on Ca2SnO4 (orthorhombic Pb2PtO4-type, Pbam): bulk modulus 125 GPa (300 K, high-pressure synchrotron powder XRD)."], "structure": {"cell": {"a": 6.474, "b": 6.645, "c": 9.523}, "sites": [["Ca", "4a", 0, 0, 0], ["Ca", "4e", 0, 0.25, 0.6114], ["Sn", "4c", 0.25, 0.25, 0.25], ["O", "8h", 0, 0.0373, 0.2486], ["O", "8i", 0.24, 0.25, 0.0364]], "relaxed_in": "r²SCAN", "starting_structure": "a guess, made by putting other elements into another crystal's structure, and relaxing or resizing it with learned potentials"}, "ground_state": {"method": "r²SCAN", "program": "dft", "energy_above_hull_meV_per_atom": 77, "band_gap_eV": 2.7, "band_gap_with_spin_orbit_eV": 2.7, "magnetic_order": "none"}, "notes_on_the_results": {"notes": ["With 2% less and more volume (steps of 0.02 in ln V), and the shape and atoms relaxed, the pressure changes by +2.39 and −2.18 GPa, which is a bulk modulus of 114 GPa. Each 1% of volume changes a by 0.34%, b by 0.45% and c by 0.21%.", "The r²SCAN gap changes by +74 meV when squeezed and by −72 meV when stretched, so dE/d ln V is −3.66 eV and dE/dP is 32.1 meV per GPa.", "The least direct gap changes by +75 meV when squeezed and by −81 meV when stretched, so its dE/d ln V is −3.90 eV and its dE/dP is 34.1 meV per GPa.", "The remaining notes are on the crystal's structure and ground state.", "The crystal lies 77 meV per atom above another structure of this formula, a measured one (COD 1529022) in space group Pbam."]}, "run_times": {"this_property": ["r²SCAN relaxation in a fixed cell, 6 runs (14 atoms, 200 k-points): from 10 s (2 steps) to 38 s (4 steps) on 16 vCPUs (AMD EPYC), summing to 1.8 min.", "r²SCAN single point with band energies, 3 runs (14 atoms, 48 k-points): from 16 s (bands at 43 k-points) to 18 s (bands at 55 k-points) on 4 vCPUs (AMD EPYC), summing to 51 s.", "Together these used 33 vCPU-minutes."]}}